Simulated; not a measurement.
{"material": "PdH on AlGaAs₂(001)", "family": "metallic compounds on III–V and II–VI semiconductors", "design": {"semiconductor": "AlGaAs2", "face": "(001)", "contact": "PdH"}, "name": "PdH on AlGaAs₂(001)", "semiconductor": "AlGaAs2", "semiconductor_face": "(001)", "contact": "PdH", "contact_structure": "relaxed from COD 1539199", "contact_space_group": "Fm-3m", "spin": "none, so any magnetic order is left out", "terminating_element": null, "segregated_element": null, "method": "Periodic cells of alternating semiconductor and contact, each with two interfaces and its own orientation of the contact, which takes the strain. The learned potential PET-MAD chose each cell's endings and arrangement. Our DFT code then relaxed all but the semiconductor's middle in r²SCAN (PAW, 480 eV). A barrier joins r²SCAN's Fermi level to the bulk's HSE06 band edges through the electrostatic potential in that middle, with spin–orbit coupling in the valence edge. It and the interface energy are means of the cell's two interfaces. The interface energy is against the bulk semiconductor and the strained contact, whose strain energy is the learned potential's, at the chemical potentials given, which are in the middle of any range that is left free, and against the pure element for any added atoms. That with no reservoir has each cell at the potentials that favour it least, of those that the two crystals allow with the difference between the two mixed elements held as given. A relaxation has settled once its forces are under 0.12 eV/Å and the next step promises under 0.03 eV, or once they are under 0.35 eV/Å and two steps have gained under 0.03 eV.", "check_against_measurements": {"summary": "This method failed its comparison with measurements on such contacts. Against 47 published barriers of cleanly laid contacts on III–V crystals, nearly all pure metals and two on an antimony-covered face, it was 0.30 eV off (root mean square), and 0.19 eV too low on average. The difference between two contacts on one crystal was 0.22 eV off, which is worse than the 0.17 eV of predicting none, though the difference between two semiconductors under one metal did beat that. These compounds, the ordered alloys and interface energies are unchecked. So these values are this method's, and aren't known to be a real contact's.", "properties": {}}, "notes": ["arsenic's chemical potential is against its layers as r²SCAN relaxed them, which lie much further apart than in grey arsenic", "every interface is clean and at 0 K; the search lets the outer 3 to 4 Å of each crystal mix, which for a reactive metal can take up most or all of the contact, as that may be only 11 Å thick", "the search is short and can miss the lowest arrangement, and the barriers have no image lowering or band bending", "the k-mesh is shifted to leave out the zone's centre, so states at a band's very edge aren't sampled; a negative barrier means that the Fermi level lies in the band, and its size is rough", "VASP supplied the band edges' small steps from the k-mesh to the true extrema, and the spin–orbit shift", "the two mixed elements' chemical potentials differ as the energies of formation of AlAs and GaAs do, or as nearly as the contact allows", "AlGaAs₂ is an ordered crystal, which stands for the alloy with equal parts", "a parent compound's calculated gap is 0.2 to 0.4 eV too narrow, so this crystal's is probably narrower than the real alloy's"], "caution": "Some of these results are doubtful; see the notes after them.", "electron_barrier_eV": 0.98, "hole_barrier_eV": 0.76, "hse06_band_gap_eV": 1.74, "interface_energy_J_per_m2": 0.22, "interface_energy_with_no_reservoir_J_per_m2": 0.48, "values_are": "means over the cells", "cells_without_a_result": 0, "barrier_standard_error_eV": 0.07, "barrier_standard_error_is": "from the 0.14 eV by which such a contact's cells usually scatter", "chemical_potentials_against_the_elements_eV": {"Al": -0.79, "Ga": -0.45, "As": -0.45, "Pd": -0.07, "H": -0.07}, "cells": [{"contact_face": "(100)", "contact_strains_percent": [-2.1, -2.1], "area_angstrom2": 64.5, "formula": "H51Al16As28Ga16Pd57", "electron_barrier_eV": 0.98, "hole_barrier_eV": 0.76, "interface_energy_J_per_m2": 0.02, "rough_electron_barriers_at_the_semiconductors_upper_and_lower_faces_from_the_field_in_its_middle_eV": [0.92, 1.03], "depth_of_the_deepest_atom_whose_bonding_differs_from_the_bulks_angstrom": 4.3, "k_mesh": [4, 4, 1], "largest_force_eV_per_angstrom": 0.031, "relaxation_settled": true, "thickest_mixed_layer_angstrom": 0.3, "contact_atoms": 108, "contact_atoms_over_3.6_angstrom_from_the_semiconductors": 80, "structure_from_the_learned_potential": {"lattice_angstrom": [[8.029, 0.0, 0.0], [0.0, 8.029, 0.0], [1.995, 1.962, 36.337]], "species": ["H", "H", "H", "H", "H", "H", "Pd", "Pd", "Pd", "Pd", "Pd", "Pd", "Pd", "Pd", "H", "H", "H", "H", "Pd", "Pd", "Pd", "H", "Pd", "Pd", "Pd", "Pd", "H", "Pd", "H", "H", "Al", "Al", "Al", "Al", "H", "As", "As", "As", "As", "Ga", "Ga", "Ga", "Ga", "As", "As", "As", "As", "Al", "Al", "Al", "Al", "As", "As", "As", "As", "Ga", "Ga", "Ga", "Ga", "As", "As", "As", "As", "Al", "Al", "Al", "Al", "As", "As", "As", "As", "Ga", "Ga", "Ga", "Ga", "As", "As", "As", "As", "Al", "Al", "Al", "Al", "As", "As", "As", "As", "Pd", "Ga", "Ga", "Ga", "Ga", "Pd", "Pd", "H", "Pd", "Pd", "H", "Pd", "Pd", "H", "Pd", "Pd", "H", "H", "Pd", "Pd", "Pd", "Pd", "Pd", "Pd", "Pd", "Pd", "H", "H", "H", "H", "H", "H", "H", "Pd", "H", "Pd", "H", "Pd", "H", "Pd", "H", "Pd", "H", "Pd", "H", "Pd", "H", "Pd", "H", "Pd", "H", "Pd", "H", "Pd", "H", "Pd", "H", "Pd", "H", "Pd", "H", "Pd", "H", "Pd", "H", "Pd", "H", "Pd", "H", "Pd", "H", "Pd", "H", "Pd", "H", "Pd", "H", "Pd", "H", "Pd", "H"], "cartesian_positions_angstrom": [[2.237, 7.71, -14.258], [7.677, 2.293, -14.237], [4.122, 2.31, -14.204], [0.071, 6.103, -13.929], [6.076, 0.157, -14.028], [5.881, 4.132, -13.957], [7.972, 8.031, -13.855], [3.996, 8.02, -13.788], [7.993, 4.067, -13.85], [5.989, 6.054, -13.811], [2.035, 2.104, -13.781], [5.953, 2.036, -13.749], [1.977, 6.023, -13.751], [4.014, 4.097, -13.739], [4.072, 6.116, -13.46], [2.087, 4.097, -13.44], [0.847, 1.188, -12.851], [2.986, 1.021, -12.711], [8.009, 5.889, -11.619], [7.996, 2.231, -11.626], [5.86, 4.032, -11.559], [4.073, 3.811, -11.505], [6.217, 0.023, -11.566], [2.156, 4.036, -11.551], [1.774, 0.025, -11.553], [4.008, 6.264, -11.488], [7.674, 4.068, -11.501], [4.021, 1.832, -11.41], [8.025, 7.732, -11.257], [4.483, 0.012, -11.205], [6.063, 6.031, -10.021], [1.953, 6.042, -10.001], [6.088, 2.028, -9.992], [1.935, 2.018, -9.977], [2.028, 4.024, -9.903], [4.017, 6.046, -8.576], [4.018, 1.996, -8.558], [8.02, 6.022, -8.485], [8.023, 2.006, -8.459], [4.019, 4.023, -7.142], [4.028, 8.033, -7.119], [8.027, 8.017, -7.062], [8.024, 4.028, -7.061], [6.014, -0.001, -5.661], [6.005, 4.016, -5.671], [2.026, -0.001, -5.671], [2.024, 4.017, -5.678], [6.022, 6.022, -4.256], [6.022, 2.007, -4.256], [2.007, 6.022, -4.256], [2.007, 2.007, -4.256], [0.0, 6.022, -2.844], [0.0, 2.007, -2.844], [4.015, 6.022, -2.844], [4.015, 2.007, -2.844], [0.0, 0.0, -1.422], [0.0, 4.015, -1.422], [4.015, 0.0, -1.422], [4.015, 4.015, -1.422], [6.022, 0.0, 0.0], [6.022, 4.015, 0.0], [2.007, 0.0, 0.0], [2.007, 4.015, 0.0], [6.022, 6.022, 1.411], [6.022, 2.007, 1.411], [2.007, 6.022, 1.411], [2.007, 2.007, 1.411], [0.0, 6.022, 2.822], [0.0, 2.007, 2.822], [4.015, 6.022, 2.822], [4.015, 2.007, 2.822], [0.0, 0.0, 4.245], [0.0, 4.015, 4.245], [4.015, 0.0, 4.245], [4.015, 4.015, 4.245], [6.022, 0.021, 5.697], [6.023, 3.985, 5.697], [2.008, 0.07, 5.661], [2.008, 3.94, 5.66], [2.007, 6.019, 6.875], [6.023, 6.017, 7.058], [6.027, 2.002, 7.174], [2.008, 2.006, 7.208], [3.89, 6.003, 8.388], [0.121, 6.012, 8.388], [8.03, 1.996, 8.626], [4.02, 1.99, 8.624], [6.023, 5.996, 9.722], [0.038, 4.102, 10.047], [3.975, 7.902, 10.047], [0.04, 7.91, 10.055], [3.996, 4.099, 10.048], [3.887, 1.981, 11.494], [0.131, 1.99, 11.522], [2.023, 2.278, 11.486], [2.014, 7.877, 11.637], [6.026, 3.871, 11.639], [6.167, 1.961, 11.511], [2.013, 4.107, 11.644], [6.027, 0.122, 11.617], [1.929, 6.02, 11.608], [7.97, 5.996, 11.766], [4.094, 5.998, 11.766], [6.01, 5.802, 11.903], [4.118, 1.764, 13.33], [5.987, 1.988, 13.753], [2.015, 2.007, 13.788], [6.041, 6.034, 13.82], [0.024, 8.062, 13.764], [-0.022, 3.941, 13.823], [2.005, 5.996, 13.822], [4.005, 0.003, 13.778], [4.016, 4.004, 13.836], [8.139, 2.022, 13.429], [3.873, 5.94, 14.068], [-0.155, 6.237, 14.077], [5.85, 8.026, 14.059], [6.13, 3.836, 14.016], [1.851, -0.03, 14.047], [2.144, 4.098, 14.021], [2.001, 8.025, 15.943], [5.873, 6.02, 16.262], [-0.02, 6.006, 15.939], [4.098, 3.83, 15.691], [1.993, 4.014, 15.993], [6.035, 1.908, 16.181], [-0.004, 1.997, 16.008], [3.845, 7.868, 16.248], [6.029, 8.054, 15.937], [1.817, 5.96, 16.294], [4.035, 6.043, 15.948], [0.099, 4.118, 15.684], [6.005, 3.983, 15.987], [2.119, 1.831, 15.619], [3.99, 2.005, 16.018], [-0.15, 8.148, 16.25], [-0.013, 8.022, 18.117], [3.846, 5.818, 18.464], [5.998, 6.028, 18.125], [2.09, 3.898, 17.888], [-0.022, 4.043, 18.194], [3.904, 1.899, 17.863], [6.01, 2.026, 18.152], [1.824, 7.881, 18.48], [3.991, 8.046, 18.135], [-0.099, 5.891, 18.48], [1.988, 6.031, 18.118], [6.137, 3.889, 17.856], [3.971, 4.005, 18.191], [0.106, 1.838, 17.824], [1.969, 2.024, 18.218], [5.897, 7.935, 18.468], [5.968, 8.063, 20.287], [2.166, 5.923, 20.648], [4.026, 6.035, 20.301], [0.105, 3.816, 20.011], [5.976, 3.996, 20.364], [2.075, 1.905, 20.098], [3.955, 2.007, 20.363], [-0.002, 7.94, 20.636], [1.972, 8.003, 20.33], [6.012, 5.978, 20.162], [-0.106, 6.053, 20.336], [4.128, 3.892, 20.087], [1.965, 4.057, 20.37], [6.141, 1.958, 20.059], [-0.035, 2.005, 20.371], [4.073, 7.919, 20.159]]}, "structure_relaxed_in_r2scan": {"lattice_angstrom": [[8.029, 0.0, 0.0], [0.0, 8.029, 0.0], [2.017, 1.929, 36.284]], "species": ["H", "H", "H", "H", "H", "H", "Pd", "Pd", "Pd", "Pd", "Pd", "Pd", "Pd", "Pd", "H", "H", "H", "H", "Pd", "Pd", "Pd", "H", "Pd", "Pd", "Pd", "Pd", "H", "Pd", "H", "H", "Al", "Al", "Al", "Al", "H", "As", "As", "As", "As", "Ga", "Ga", "Ga", "Ga", "As", "As", "As", "As", "Al", "Al", "Al", "Al", "As", "As", "As", "As", "Ga", "Ga", "Ga", "Ga", "As", "As", "As", "As", "Al", "Al", "Al", "Al", "As", "As", "As", "As", "Ga", "Ga", "Ga", "Ga", "As", "As", "As", "As", "Al", "Al", "Al", "Al", "As", "As", "As", "As", "Pd", "Ga", "Ga", "Ga", "Ga", "Pd", "Pd", "H", "Pd", "Pd", "H", "Pd", "Pd", "H", "Pd", "Pd", "H", "H", "Pd", "Pd", "Pd", "Pd", "Pd", "Pd", "Pd", "Pd", "H", "H", "H", "H", "H", "H", "H", "Pd", "H", "Pd", "H", "Pd", "H", "Pd", "H", "Pd", "H", "Pd", "H", "Pd", "H", "Pd", "H", "Pd", "H", "Pd", "H", "Pd", "H", "Pd", "H", "Pd", "H", "Pd", "H", "Pd", "H", "Pd", "H", "Pd", "H", "Pd", "H", "Pd", "H", "Pd", "H", "Pd", "H", "Pd", "H", "Pd", "H", "Pd", "H"], "cartesian_positions_angstrom": [[2.213, 7.692, -14.29], [7.624, 2.27, -14.225], [4.099, 2.375, -14.203], [0.075, 6.189, -13.959], [6.056, 0.162, -14.114], [5.878, 4.215, -14.064], [7.988, 8.075, -13.872], [3.964, 7.982, -13.777], [7.964, 4.019, -13.84], [6.018, 6.086, -13.81], [2.066, 2.11, -13.761], [5.91, 1.986, -13.736], [1.946, 6.011, -13.751], [4.031, 4.136, -13.737], [4.014, 6.134, -13.313], [2.124, 4.082, -13.421], [0.861, 1.199, -12.82], [3.027, 1.013, -12.669], [8.024, 5.874, -11.66], [8.021, 2.217, -11.621], [5.867, 4.024, -11.598], [4.084, 3.744, -11.616], [6.261, 0.017, -11.561], [2.194, 4.033, -11.559], [1.782, 0.018, -11.581], [4.027, 6.266, -11.446], [7.678, 4.058, -11.745], [4.037, 1.798, -11.394], [8.059, 7.646, -11.27], [4.551, 0.021, -11.221], [6.109, 5.997, -10.035], [1.928, 6.013, -9.995], [6.101, 2.039, -10.006], [1.94, 2.026, -9.974], [2.004, 4.024, -9.92], [4.028, 6.058, -8.6], [4.026, 1.99, -8.559], [8.022, 6.018, -8.446], [8.025, 2.002, -8.453], [4.008, 4.026, -7.167], [4.024, 8.03, -7.129], [8.02, 8.018, -7.05], [8.027, 4.019, -7.049], [6.004, 0.0, -5.663], [5.992, 4.016, -5.68], [2.025, -0.001, -5.675], [2.03, 4.016, -5.678], [6.022, 6.022, -4.256], [6.022, 2.007, -4.256], [2.007, 6.022, -4.256], [2.007, 2.007, -4.256], [0.0, 6.022, -2.844], [0.0, 2.007, -2.844], [4.015, 6.022, -2.844], [4.015, 2.007, -2.844], [0.0, 0.0, -1.422], [0.0, 4.015, -1.422], [4.015, 0.0, -1.422], [4.015, 4.015, -1.422], [6.022, 0.0, 0.0], [6.022, 4.015, 0.0], [2.007, 0.0, 0.0], [2.007, 4.015, 0.0], [6.022, 6.022, 1.411], [6.022, 2.007, 1.411], [2.007, 6.022, 1.411], [2.007, 2.007, 1.411], [0.0, 6.022, 2.822], [0.0, 2.007, 2.822], [4.015, 6.022, 2.822], [4.015, 2.007, 2.822], [0.0, 0.0, 4.245], [0.0, 4.015, 4.245], [4.015, 0.0, 4.245], [4.015, 4.015, 4.245], [6.023, 0.018, 5.697], [6.024, 3.981, 5.696], [2.008, 0.065, 5.659], [2.008, 3.938, 5.657], [2.015, 6.015, 6.9], [6.024, 6.012, 7.079], [6.03, 1.998, 7.193], [2.018, 2.003, 7.212], [3.906, 5.998, 8.405], [0.118, 6.002, 8.399], [8.044, 1.99, 8.634], [4.021, 1.988, 8.633], [6.029, 6.002, 9.79], [0.023, 4.101, 10.055], [3.996, 7.903, 10.057], [0.03, 7.9, 10.057], [4.008, 4.093, 10.058], [3.909, 1.984, 11.539], [0.118, 1.987, 11.526], [2.025, 2.181, 11.633], [2.018, 7.907, 11.632], [6.029, 3.86, 11.673], [6.108, 1.962, 11.576], [2.017, 4.079, 11.642], [6.032, 0.122, 11.652], [1.992, 6.036, 11.694], [7.984, 5.99, 11.78], [4.079, 5.991, 11.784], [6.031, 5.877, 11.901], [4.036, 1.854, 13.369], [6.002, 1.983, 13.772], [2.02, 1.987, 13.76], [6.028, 6.009, 13.822], [0.01, 8.056, 13.775], [-0.004, 3.942, 13.829], [2.01, 6.0, 13.797], [4.019, 0.003, 13.784], [4.016, 3.978, 13.841], [8.092, 1.929, 13.372], [3.97, 6.087, 14.04], [-0.089, 6.166, 14.03], [5.906, 8.082, 14.078], [6.019, 3.917, 14.024], [1.864, -0.092, 14.078], [1.98, 4.101, 14.077], [2.003, 8.028, 15.932], [5.939, 6.031, 16.269], [0.009, 6.003, 15.904], [4.009, 3.869, 15.689], [1.996, 3.97, 15.964], [6.066, 1.905, 16.137], [-0.03, 1.968, 15.982], [3.92, 7.923, 16.254], [6.018, 8.002, 15.959], [1.902, 6.023, 16.262], [4.001, 6.017, 15.94], [-0.02, 3.937, 15.665], [6.013, 3.997, 15.981], [2.107, 1.887, 15.57], [4.014, 1.97, 15.995], [-0.088, 8.033, 16.218], [-0.003, 7.982, 18.096], [3.903, 5.862, 18.283], [6.012, 5.976, 18.118], [2.06, 3.946, 17.9], [-0.016, 3.983, 18.146], [3.972, 1.979, 17.869], [6.006, 1.975, 18.124], [1.856, 8.012, 18.481], [3.989, 7.991, 18.132], [0.041, 6.038, 18.361], [1.98, 5.986, 18.093], [6.073, 4.041, 17.855], [3.978, 3.985, 18.14], [0.076, 2.017, 17.866], [1.984, 1.974, 18.171], [5.961, 8.057, 18.437], [5.995, 7.99, 20.261], [2.123, 6.014, 20.619], [3.999, 5.98, 20.26], [0.049, 3.981, 19.957], [5.992, 3.983, 20.328], [2.064, 2.052, 20.04], [4.002, 1.986, 20.277], [-0.173, 8.086, 20.639], [2.002, 7.993, 20.316], [6.008, 5.959, 20.102], [-0.047, 5.985, 20.299], [4.086, 3.909, 20.108], [1.971, 3.976, 20.33], [6.039, 1.993, 20.019], [-0.049, 1.963, 20.297], [3.926, 7.854, 20.076]]}}, {"contact_face": "(110)", "contact_strains_percent": [3.8, -2.1], "area_angstrom2": 48.4, "formula": "H32Al11As21Ga13Pd37", "electron_barrier_eV": 0.98, "hole_barrier_eV": 0.76, "interface_energy_J_per_m2": 0.06, "depth_of_the_deepest_atom_whose_bonding_differs_from_the_bulks_angstrom": 4.1, "k_mesh": [6, 4, 1], "largest_force_eV_per_angstrom": 0.058, "relaxation_settled": true, "thickest_mixed_layer_angstrom": 2.0, "contact_atoms": 69, "contact_atoms_over_3.6_angstrom_from_the_semiconductors": 34, "structure_from_the_learned_potential": {"lattice_angstrom": [[4.015, 4.015, 0.0], [-8.029, 4.015, 0.0], [-0.224, 3.19, 34.076]], "species": ["H", "H", "H", "H", "Pd", "Pd", "Pd", "Pd", "H", "H", "H", "H", "Pd", "Pd", "Pd", "Pd", "H", "Ga", "H", "Pd", "Pd", "Al", "Al", "Pd", "Pd", "As", "As", "As", "Ga", "Ga", "Ga", "As", "As", "As", "Al", "Al", "Al", "As", "As", "As", "Ga", "Ga", "Ga", "As", "As", "As", "Al", "Al", "Al", "As", "As", "As", "Ga", "Ga", "Ga", "As", "As", "As", "Al", "Al", "Al", "As", "As", "As", "Pd", "Pd", "Ga", "Ga", "H", "Pd", "Pd", "Pd", "Ga", "Pd", "Pd", "H", "H", "Pd", "H", "Pd", "H", "H", "H", "Pd", "Pd", "Pd", "Pd", "H", "H", "H", "Pd", "H", "Pd", "H", "Pd", "H", "Pd", "H", "Pd", "H", "Pd", "H", "Pd", "H", "Pd", "H", "Pd", "H", "Pd", "H", "Pd", "H", "Pd", "H"], "cartesian_positions_angstrom": [[-1.004, 1.15, -14.336], [-4.286, 4.53, -14.233], [-2.153, 6.553, -13.481], [1.119, 3.378, -14.032], [-0.918, 5.156, -13.944], [-5.704, 6.044, -13.906], [-7.725, 4.029, -13.822], [-2.948, 3.124, -14.015], [-1.152, 3.304, -13.962], [-3.707, 1.702, -12.793], [-6.583, 4.964, -12.802], [-4.776, 7.094, -12.646], [1.732, 4.591, -12.679], [-0.192, 2.524, -12.342], [-3.254, 5.616, -12.311], [-5.3, 3.651, -12.216], [-0.683, 1.282, -11.218], [-2.458, 3.462, -11.576], [-4.63, 4.872, -11.134], [-0.528, 5.137, -11.057], [-4.37, 7.611, -10.808], [1.15, 3.418, -10.428], [-2.155, 6.613, -10.021], [-1.944, 1.73, -9.951], [-5.948, 5.226, -9.937], [0.027, 5.99, -8.626], [-4.046, 6.094, -8.53], [0.055, 1.979, -8.485], [-4.012, 4.016, -7.173], [-0.006, 4.04, -7.096], [4.002, 4.009, -7.016], [-5.988, 4.005, -5.678], [1.983, 4.028, -5.649], [-2.023, 4.007, -5.698], [-2.007, 6.022, -4.256], [2.007, 2.007, -4.256], [-2.007, 2.007, -4.256], [0.0, 6.022, -2.844], [-4.015, 6.022, -2.844], [0.0, 2.007, -2.844], [-4.015, 4.015, -1.422], [0.0, 0.0, -1.422], [0.0, 4.015, -1.422], [-6.022, 4.015, 0.0], [2.007, 4.015, 0.0], [-2.007, 4.015, 0.0], [-2.007, 6.022, 1.411], [2.007, 2.007, 1.411], [-2.007, 2.007, 1.411], [0.0, 6.022, 2.822], [-4.015, 6.022, 2.822], [0.0, 2.007, 2.822], [-4.015, 4.015, 4.245], [0.0, 0.0, 4.245], [0.0, 4.015, 4.245], [-6.036, 4.063, 5.67], [2.025, 3.937, 5.692], [-2.007, 3.997, 5.667], [-2.043, 6.055, 7.012], [-1.991, 1.94, 7.037], [1.984, 1.976, 7.216], [-4.02, 2.182, 8.341], [-0.108, 2.216, 8.571], [-3.934, 6.057, 8.624], [-6.104, 4.991, 9.725], [-3.399, 3.976, 9.829], [3.575, 4.22, 10.159], [-1.061, 4.968, 10.163], [1.514, 3.542, 10.856], [-2.536, 1.286, 10.845], [-0.212, 2.876, 10.997], [-2.962, 6.392, 10.993], [-5.078, 4.092, 11.775], [2.473, 2.72, 12.23], [0.497, 0.609, 12.555], [-0.822, 3.802, 12.487], [-2.543, 5.594, 12.556], [-2.678, 3.704, 12.608], [0.744, 2.372, 12.698], [-0.676, 5.718, 12.658], [-2.874, 1.921, 12.607], [-4.845, 5.809, 13.583], [-6.816, 4.005, 14.147], [-0.105, 3.159, 14.066], [-3.14, 6.184, 14.134], [-2.088, 1.118, 14.08], [-5.046, 4.158, 14.287], [3.089, 3.952, 14.636], [-1.784, 4.934, 14.634], [1.016, 2.103, 14.885], [-2.572, 3.682, 15.647], [-3.984, 4.982, 15.898], [2.425, 2.686, 15.737], [0.694, 4.483, 15.225], [-0.564, 5.674, 15.697], [-5.782, 3.013, 16.044], [0.387, 0.666, 15.656], [-1.452, 2.334, 15.247], [-3.071, 6.211, 17.112], [3.612, 3.449, 16.988], [-2.119, 1.243, 17.123], [-3.377, 2.512, 17.347], [-5.062, 4.198, 17.209], [1.358, 1.898, 17.383], [-0.073, 3.219, 17.196], [-1.495, 4.391, 17.098], [0.444, 0.731, 18.573], [-0.892, 1.961, 18.287], [-2.552, 3.747, 18.583], [-4.02, 4.946, 18.69], [2.422, 2.774, 18.636], [1.177, 4.059, 18.311], [-0.491, 5.712, 18.775], [-6.342, 3.412, 18.281]]}, "structure_relaxed_in_r2scan": {"lattice_angstrom": [[4.015, 4.015, 0.0], [-8.029, 4.015, 0.0], [-0.11, 3.254, 34.064]], "species": ["H", "H", "H", "H", "Pd", "Pd", "Pd", "Pd", "H", "H", "H", "H", "Pd", "Pd", "Pd", "Pd", "H", "Ga", "H", "Pd", "Pd", "Al", "Al", "Pd", "Pd", "As", "As", "As", "Ga", "Ga", "Ga", "As", "As", "As", "Al", "Al", "Al", "As", "As", "As", "Ga", "Ga", "Ga", "As", "As", "As", "Al", "Al", "Al", "As", "As", "As", "Ga", "Ga", "Ga", "As", "As", "As", "Al", "Al", "Al", "As", "As", "As", "Pd", "Pd", "Ga", "Ga", "H", "Pd", "Pd", "Pd", "Ga", "Pd", "Pd", "H", "H", "Pd", "H", "Pd", "H", "H", "H", "Pd", "Pd", "Pd", "Pd", "H", "H", "H", "Pd", "H", "Pd", "H", "Pd", "H", "Pd", "H", "Pd", "H", "Pd", "H", "Pd", "H", "Pd", "H", "Pd", "H", "Pd", "H", "Pd", "H", "Pd", "H"], "cartesian_positions_angstrom": [[-1.066, 1.073, -14.412], [-4.39, 4.534, -14.139], [-2.199, 6.492, -13.34], [1.13, 3.338, -14.058], [-0.97, 5.13, -13.885], [-5.731, 5.984, -13.98], [-7.733, 3.965, -13.905], [-2.982, 3.07, -13.88], [-1.182, 3.28, -13.997], [-3.639, 1.608, -12.806], [-6.714, 4.998, -12.857], [-4.811, 7.124, -12.759], [1.818, 4.503, -12.688], [-0.125, 2.49, -12.341], [-3.373, 5.61, -12.225], [-5.432, 3.671, -12.227], [-0.873, 1.25, -11.344], [-2.262, 3.592, -11.526], [-4.59, 4.769, -11.066], [-0.4, 5.255, -11.064], [-4.289, 7.708, -10.708], [1.203, 3.43, -10.452], [-2.101, 6.646, -10.005], [-1.908, 1.776, -9.917], [-5.836, 5.285, -9.895], [0.041, 5.993, -8.602], [-3.942, 6.116, -8.49], [0.129, 1.943, -8.496], [-4.024, 4.01, -7.175], [-0.012, 4.008, -7.125], [4.008, 4.015, -6.99], [-5.983, 4.013, -5.661], [1.973, 4.028, -5.653], [-2.022, 4.007, -5.703], [-2.007, 6.022, -4.256], [2.007, 2.007, -4.256], [-2.007, 2.007, -4.256], [0.0, 6.022, -2.844], [-4.015, 6.022, -2.844], [0.0, 2.007, -2.844], [-4.015, 4.015, -1.422], [0.0, 0.0, -1.422], [0.0, 4.015, -1.422], [-6.022, 4.015, 0.0], [2.007, 4.015, 0.0], [-2.007, 4.015, 0.0], [-2.007, 6.022, 1.411], [2.007, 2.007, 1.411], [-2.007, 2.007, 1.411], [0.0, 6.022, 2.822], [-4.015, 6.022, 2.822], [0.0, 2.007, 2.822], [-4.015, 4.015, 4.245], [0.0, 0.0, 4.245], [0.0, 4.015, 4.245], [-6.031, 4.054, 5.668], [2.018, 3.93, 5.682], [-2.009, 3.99, 5.663], [-2.032, 6.039, 7.024], [-1.974, 1.932, 7.033], [1.986, 1.967, 7.227], [-3.998, 2.105, 8.339], [-0.106, 2.14, 8.595], [-3.942, 6.098, 8.622], [-6.095, 5.012, 9.763], [-3.419, 3.956, 9.778], [3.585, 4.209, 10.25], [-1.093, 4.883, 10.15], [1.568, 3.614, 10.956], [-2.594, 1.354, 10.671], [-0.16, 2.848, 11.032], [-2.964, 6.323, 11.007], [-5.038, 4.086, 11.781], [2.494, 2.734, 12.292], [0.588, 0.562, 12.573], [-0.757, 3.764, 12.557], [-2.51, 5.583, 12.571], [-2.636, 3.68, 12.557], [0.787, 2.293, 12.679], [-0.65, 5.72, 12.644], [-2.829, 1.874, 12.371], [-4.969, 6.062, 13.893], [-6.826, 3.978, 14.204], [-0.054, 3.118, 14.07], [-3.128, 6.179, 14.132], [-2.0, 1.075, 13.849], [-5.028, 4.165, 14.268], [2.653, 4.48, 15.368], [-1.899, 5.029, 14.766], [0.628, 2.444, 15.613], [-2.57, 3.663, 15.675], [-3.92, 4.901, 15.988], [2.453, 2.678, 15.585], [0.379, 4.856, 14.435], [-0.555, 5.69, 15.705], [-5.794, 2.994, 16.117], [0.426, 0.651, 15.674], [-1.832, 2.74, 14.352], [-3.054, 6.179, 17.159], [3.567, 3.254, 17.006], [-2.062, 1.188, 17.1], [-3.348, 2.434, 17.021], [-5.062, 4.198, 17.212], [1.617, 1.628, 17.572], [-0.023, 3.196, 17.197], [-1.361, 4.371, 16.974], [0.52, 0.714, 18.629], [-0.889, 1.948, 18.296], [-2.518, 3.717, 18.573], [-3.947, 4.926, 18.638], [2.538, 2.763, 18.578], [1.226, 4.054, 18.36], [-0.467, 5.711, 18.762], [-6.344, 3.4, 18.292]]}}, {"contact_face": "(100)", "contact_strains_percent": [-2.1, -2.1], "area_angstrom2": 80.6, "formula": "H69Al20As35Ga20Pd73", "electron_barrier_eV": 0.92, "hole_barrier_eV": 0.82, "interface_energy_J_per_m2": 0.37, "depth_of_the_deepest_atom_whose_bonding_differs_from_the_bulks_angstrom": 4.2, "k_mesh": [4, 4, 1], "largest_force_eV_per_angstrom": 0.031, "relaxation_settled": true, "thickest_mixed_layer_angstrom": 0.4, "contact_atoms": 142, "contact_atoms_over_3.6_angstrom_from_the_semiconductors": 100, "structure_from_the_learned_potential": {"lattice_angstrom": [[4.015, 8.029, 0.0], [-8.029, 4.015, 0.0], [-5.294, -1.291, 36.98]], "species": ["H", "H", "H", "H", "H", "H", "H", "H", "H", "H", "Pd", "Pd", "Pd", "Pd", "Pd", "Pd", "Pd", "Pd", "Pd", "Pd", "H", "H", "H", "H", "H", "Pd", "H", "Pd", "Pd", "Pd", "H", "Pd", "H", "Pd", "Pd", "H", "Pd", "Pd", "Pd", "Al", "Al", "Al", "Pd", "Al", "Al", "As", "As", "As", "As", "As", "Ga", "Ga", "Ga", "Ga", "Ga", "As", "As", "As", "As", "As", "Al", "Al", "Al", "Al", "Al", "As", "As", "As", "As", "As", "Ga", "Ga", "Ga", "Ga", "Ga", "As", "As", "As", "As", "As", "Al", "Al", "Al", "Al", "Al", "As", "As", "As", "As", "As", "Ga", "Ga", "Ga", "Ga", "Ga", "As", "As", "As", "As", "As", "Al", "Al", "Al", "Al", "Al", "As", "As", "As", "As", "As", "Ga", "Pd", "Ga", "Pd", "Ga", "Ga", "Ga", "Pd", "Pd", "H", "H", "H", "Pd", "Pd", "Pd", "Pd", "Pd", "Pd", "Pd", "Pd", "H", "H", "H", "H", "H", "H", "H", "Pd", "Pd", "Pd", "Pd", "Pd", "Pd", "Pd", "Pd", "Pd", "Pd", "H", "H", "H", "H", "H", "H", "H", "H", "H", "H", "Pd", "H", "Pd", "H", "Pd", "H", "Pd", "H", "Pd", "H", "Pd", "H", "Pd", "H", "Pd", "H", "Pd", "H", "Pd", "H", "Pd", "H", "Pd", "H", "Pd", "H", "Pd", "H", "Pd", "H", "Pd", "H", "Pd", "H", "Pd", "H", "Pd", "H", "Pd", "H", "Pd", "H", "Pd", "H", "Pd", "H", "Pd", "H", "Pd", "H", "Pd", "H", "Pd", "H", "Pd", "H", "Pd", "H", "Pd", "H"], "cartesian_positions_angstrom": [[-0.392, 4.375, -14.366], [-3.419, 4.926, -14.358], [-6.21, 4.974, -14.27], [-2.594, 10.124, -14.308], [2.78, 6.75, -14.303], [-0.15, 7.132, -14.222], [-1.046, 1.565, -14.174], [-2.92, 7.46, -14.231], [-5.797, 7.944, -14.227], [-3.552, 1.999, -13.626], [-7.827, 4.029, -14.196], [-4.923, 3.598, -14.108], [1.377, 8.377, -14.102], [-1.416, 8.741, -14.01], [-4.253, 9.21, -13.993], [0.666, 2.806, -13.978], [-2.146, 3.102, -14.003], [0.973, 5.588, -13.985], [-1.79, 5.927, -13.931], [-4.513, 6.432, -13.918], [-1.953, 4.515, -12.73], [-1.377, 8.454, -12.161], [0.546, 2.771, -12.125], [0.956, 5.77, -12.148], [-4.598, 6.269, -12.09], [-2.606, 10.539, -12.094], [-4.321, 9.136, -12.03], [-6.104, 5.176, -11.951], [-0.979, 1.46, -11.952], [2.565, 6.774, -11.893], [-5.047, 3.534, -11.777], [0.158, 9.931, -11.758], [-7.743, 3.98, -11.711], [-0.206, 7.13, -11.692], [-5.807, 7.968, -11.677], [1.599, 8.334, -11.606], [-3.358, 4.686, -11.606], [-2.94, 7.777, -11.59], [-0.579, 4.289, -11.565], [-2.074, 2.763, -10.187], [-1.906, 6.045, -10.111], [-2.128, 9.648, -9.941], [-7.656, 3.972, -9.853], [1.98, 5.605, -9.863], [-6.052, 6.307, -9.825], [-0.013, 10.043, -8.681], [-3.961, 6.024, -8.55], [-0.144, 2.156, -8.563], [-0.009, 6.021, -8.499], [-4.068, 9.908, -8.414], [-4.077, 4.0, -7.162], [0.078, 8.078, -7.156], [-0.012, 0.041, -7.15], [-0.03, 4.07, -6.999], [-3.962, 7.906, -6.98], [-6.045, 4.02, -5.702], [2.012, 4.005, -5.642], [2.026, 8.04, -5.686], [-2.076, 4.007, -5.67], [-1.919, 8.033, -5.667], [-2.007, 10.037, -4.256], [-6.022, 6.022, -4.256], [2.007, 6.022, -4.256], [-2.007, 2.007, -4.256], [-2.007, 6.022, -4.256], [0.0, 10.037, -2.844], [-4.015, 6.022, -2.844], [-4.015, 10.037, -2.844], [0.0, 2.007, -2.844], [0.0, 6.022, -2.844], [-4.015, 4.015, -1.422], [-4.015, 8.029, -1.422], [0.0, 0.0, -1.422], [0.0, 4.015, -1.422], [0.0, 8.029, -1.422], [-6.022, 4.015, 0.0], [2.007, 4.015, 0.0], [2.007, 8.029, 0.0], [-2.007, 4.015, 0.0], [-2.007, 8.029, 0.0], [-2.007, 10.037, 1.411], [-6.022, 6.022, 1.411], [2.007, 6.022, 1.411], [-2.007, 2.007, 1.411], [-2.007, 6.022, 1.411], [0.0, 10.037, 2.822], [-4.015, 6.022, 2.822], [-4.015, 10.037, 2.822], [0.0, 2.007, 2.822], [0.0, 6.022, 2.822], [-4.015, 4.015, 4.245], [-4.015, 8.029, 4.245], [0.0, 0.0, 4.245], [0.0, 4.015, 4.245], [0.0, 8.029, 4.245], [-6.013, 4.027, 5.657], [1.999, 4.041, 5.696], [2.007, 8.048, 5.693], [-2.008, 3.942, 5.682], [-2.006, 7.986, 5.659], [-1.915, 10.02, 6.989], [-2.119, 5.951, 7.024], [-5.975, 6.032, 7.064], [1.946, 6.065, 7.116], [-2.001, 1.968, 7.189], [-3.926, 10.05, 8.372], [-0.17, 6.025, 8.464], [-4.055, 2.161, 8.574], [0.11, 2.023, 8.575], [-4.033, 6.023, 8.561], [-0.476, 8.073, 9.831], [-1.986, 1.066, 9.866], [-3.797, 8.095, 9.859], [1.972, 6.056, 9.872], [-7.627, 3.914, 9.941], [0.392, 4.037, 9.983], [-4.301, 4.149, 10.209], [-6.033, 3.091, 11.733], [-2.151, 8.259, 11.72], [-1.796, 0.979, 11.756], [1.75, 6.308, 11.769], [-1.629, 3.728, 11.694], [-0.31, 2.44, 11.921], [-2.544, 5.451, 11.896], [-3.147, 2.743, 11.983], [-5.443, 5.804, 11.998], [-4.932, 8.573, 11.986], [0.568, 7.94, 12.053], [3.256, 7.503, 12.075], [0.307, 5.148, 12.136], [-3.399, 9.728, 12.116], [-1.038, 6.636, 12.151], [-0.603, 9.468, 12.214], [-3.924, 6.926, 12.244], [1.378, 3.197, 12.347], [-6.774, 4.629, 12.376], [-3.684, 4.32, 12.649], [-3.422, 9.925, 14.077], [-0.698, 9.541, 14.098], [-7.164, 4.712, 14.159], [-3.752, 7.091, 14.109], [-0.991, 6.703, 14.148], [1.459, 3.44, 14.173], [-1.912, 1.126, 14.226], [-1.367, 3.88, 14.281], [-4.306, 4.284, 14.292], [1.814, 6.3, 14.289], [3.433, 7.443, 14.129], [0.006, 5.129, 14.262], [-2.313, 8.329, 14.388], [0.694, 7.845, 14.432], [-5.158, 8.654, 14.419], [-5.87, 2.938, 14.398], [-0.398, 2.213, 14.34], [-3.099, 2.497, 14.452], [-2.564, 5.736, 14.531], [-5.615, 5.849, 14.516], [-5.895, 3.097, 16.387], [-1.537, 3.949, 16.088], [-2.226, 8.329, 16.308], [-1.903, 0.852, 16.664], [-2.61, 5.53, 16.354], [1.814, 6.117, 16.166], [-3.055, 2.721, 16.402], [1.322, 3.416, 16.659], [3.361, 7.495, 16.42], [-4.359, 4.265, 16.232], [-5.012, 8.681, 16.333], [-0.648, 9.279, 16.705], [-5.439, 5.893, 16.361], [-1.157, 6.735, 16.698], [0.547, 7.923, 16.364], [-7.211, 4.667, 16.648], [0.201, 5.068, 16.412], [-3.457, 9.768, 16.644], [-0.212, 2.255, 16.429], [-3.936, 7.045, 16.689], [-3.458, 9.908, 18.547], [-3.036, 2.784, 18.262], [-3.836, 7.107, 18.519], [0.698, 7.767, 18.878], [-4.248, 4.316, 18.597], [0.23, 5.233, 18.263], [-0.638, 9.544, 18.553], [-0.344, 2.372, 18.267], [1.764, 6.278, 18.568], [-5.837, 2.983, 18.264], [1.366, 3.47, 18.567], [-2.28, 8.104, 18.909], [-7.052, 4.674, 18.587], [-2.708, 5.426, 18.828], [-1.033, 6.698, 18.544], [3.333, 7.32, 18.282], [-1.463, 3.87, 18.611], [-5.101, 8.641, 18.85], [-1.852, 1.062, 18.575], [-5.548, 5.783, 18.875], [-5.057, 8.702, 20.698], [-0.559, 9.517, 20.521], [-5.522, 5.911, 20.754], [-0.911, 6.61, 20.919], [-5.841, 3.099, 20.788], [-1.265, 3.803, 20.453], [-2.242, 8.36, 20.703], [-1.767, 1.128, 20.496], [0.156, 5.034, 20.79], [-3.476, 9.772, 20.545], [-0.296, 2.243, 20.811], [-3.932, 6.886, 21.061], [3.412, 7.489, 20.79], [-4.231, 4.065, 20.447], [-2.674, 5.509, 20.731], [1.982, 6.248, 21.042], [-3.076, 2.663, 20.814], [1.411, 3.541, 20.545], [0.576, 7.9, 20.729], [-7.086, 4.554, 20.476]]}, "structure_relaxed_in_r2scan": {"lattice_angstrom": [[4.015, 8.029, 0.0], [-8.029, 4.015, 0.0], [-5.32, -1.322, 36.979]], "species": ["H", "H", "H", "H", "H", "H", "H", "H", "H", "H", "Pd", "Pd", "Pd", "Pd", "Pd", "Pd", "Pd", "Pd", "Pd", "Pd", "H", "H", "H", "H", "H", "Pd", "H", "Pd", "Pd", "Pd", "H", "Pd", "H", "Pd", "Pd", "H", "Pd", "Pd", "Pd", "Al", "Al", "Al", "Pd", "Al", "Al", "As", "As", "As", "As", "As", "Ga", "Ga", "Ga", "Ga", "Ga", "As", "As", "As", "As", "As", "Al", "Al", "Al", "Al", "Al", "As", "As", "As", "As", "As", "Ga", "Ga", "Ga", "Ga", "Ga", "As", "As", "As", "As", "As", "Al", "Al", "Al", "Al", "Al", "As", "As", "As", "As", "As", "Ga", "Ga", "Ga", "Ga", "Ga", "As", "As", "As", "As", "As", "Al", "Al", "Al", "Al", "Al", "As", "As", "As", "As", "As", "Ga", "Pd", "Ga", "Pd", "Ga", "Ga", "Ga", "Pd", "Pd", "H", "H", "H", "Pd", "Pd", "Pd", "Pd", "Pd", "Pd", "Pd", "Pd", "H", "H", "H", "H", "H", "H", "H", "Pd", "Pd", "Pd", "Pd", "Pd", "Pd", "Pd", "Pd", "Pd", "Pd", "H", "H", "H", "H", "H", "H", "H", "H", "H", "H", "Pd", "H", "Pd", "H", "Pd", "H", "Pd", "H", "Pd", "H", "Pd", "H", "Pd", "H", "Pd", "H", "Pd", "H", "Pd", "H", "Pd", "H", "Pd", "H", "Pd", "H", "Pd", "H", "Pd", "H", "Pd", "H", "Pd", "H", "Pd", "H", "Pd", "H", "Pd", "H", "Pd", "H", "Pd", "H", "Pd", "H", "Pd", "H", "Pd", "H", "Pd", "H", "Pd", "H", "Pd", "H", "Pd", "H", "Pd", "H"], "cartesian_positions_angstrom": [[-0.374, 4.397, -14.388], [-3.344, 4.914, -14.41], [-6.315, 5.108, -14.25], [-2.576, 10.247, -14.278], [2.738, 6.809, -14.359], [-0.265, 7.176, -14.343], [-1.035, 1.567, -14.293], [-3.024, 7.541, -14.3], [-5.807, 8.03, -14.173], [-3.582, 2.098, -13.564], [-7.79, 3.989, -14.208], [-4.912, 3.554, -14.084], [1.415, 8.38, -14.106], [-1.391, 8.727, -13.998], [-4.218, 9.18, -14.006], [0.664, 2.786, -14.015], [-2.147, 3.115, -13.968], [1.006, 5.581, -14.005], [-1.754, 5.924, -13.895], [-4.491, 6.399, -13.932], [-1.928, 4.56, -12.66], [-1.403, 8.284, -12.239], [0.592, 2.681, -12.185], [1.053, 5.89, -12.223], [-4.567, 6.193, -12.132], [-2.576, 10.508, -12.075], [-4.257, 9.273, -12.167], [-6.122, 5.193, -11.96], [-0.966, 1.473, -11.962], [2.604, 6.77, -11.856], [-5.086, 3.59, -11.898], [0.198, 9.888, -11.754], [-7.748, 4.005, -11.632], [-0.175, 7.104, -11.629], [-5.815, 7.97, -11.72], [1.595, 8.391, -11.663], [-3.367, 4.669, -11.599], [-2.929, 7.745, -11.551], [-0.592, 4.292, -11.531], [-2.049, 2.74, -10.158], [-1.924, 6.017, -10.066], [-2.138, 9.596, -9.915], [-7.594, 3.964, -9.853], [1.948, 5.534, -9.86], [-6.064, 6.36, -9.828], [-0.01, 10.028, -8.685], [-3.979, 6.018, -8.538], [-0.142, 2.147, -8.537], [-0.02, 6.012, -8.477], [-4.096, 9.897, -8.418], [-4.081, 3.988, -7.169], [0.073, 8.071, -7.157], [-0.015, 0.022, -7.142], [-0.032, 4.056, -6.982], [-3.962, 7.914, -6.973], [-6.047, 4.016, -5.696], [2.012, 4.007, -5.633], [2.023, 8.036, -5.681], [-2.086, 4.008, -5.666], [-1.92, 8.033, -5.661], [-2.007, 10.037, -4.256], [-6.022, 6.022, -4.256], [2.007, 6.022, -4.256], [-2.007, 2.007, -4.256], [-2.007, 6.022, -4.256], [0.0, 10.037, -2.844], [-4.015, 6.022, -2.844], [-4.015, 10.037, -2.844], [0.0, 2.007, -2.844], [0.0, 6.022, -2.844], [-4.015, 4.015, -1.422], [-4.015, 8.029, -1.422], [0.0, 0.0, -1.422], [0.0, 4.015, -1.422], [0.0, 8.029, -1.422], [-6.022, 4.015, 0.0], [2.007, 4.015, 0.0], [2.007, 8.029, 0.0], [-2.007, 4.015, 0.0], [-2.007, 8.029, 0.0], [-2.007, 10.037, 1.411], [-6.022, 6.022, 1.411], [2.007, 6.022, 1.411], [-2.007, 2.007, 1.411], [-2.007, 6.022, 1.411], [0.0, 10.037, 2.822], [-4.015, 6.022, 2.822], [-4.015, 10.037, 2.822], [0.0, 2.007, 2.822], [0.0, 6.022, 2.822], [-4.015, 4.015, 4.245], [-4.015, 8.029, 4.245], [0.0, 0.0, 4.245], [0.0, 4.015, 4.245], [0.0, 8.029, 4.245], [-6.01, 4.029, 5.649], [2.004, 4.047, 5.684], [2.005, 8.061, 5.675], [-2.01, 3.962, 5.659], [-2.002, 7.994, 5.648], [-1.9, 10.022, 6.993], [-2.104, 5.963, 7.027], [-5.957, 6.035, 7.06], [1.961, 6.078, 7.104], [-2.0, 1.997, 7.156], [-3.921, 10.1, 8.358], [-0.138, 6.076, 8.449], [-4.021, 2.187, 8.576], [0.092, 2.027, 8.53], [-4.016, 6.062, 8.558], [-0.543, 8.11, 9.835], [-1.948, 0.986, 9.857], [-3.774, 8.152, 9.872], [2.0, 5.962, 9.956], [-7.578, 3.946, 9.948], [0.317, 4.044, 9.922], [-4.281, 4.188, 10.208], [-5.983, 3.058, 11.699], [-2.161, 8.226, 11.761], [-1.895, 0.877, 11.671], [1.57, 6.302, 11.693], [-1.56, 3.755, 11.776], [-0.292, 2.424, 11.866], [-2.646, 5.435, 11.918], [-3.109, 2.693, 11.96], [-5.5, 5.795, 11.959], [-4.948, 8.53, 12.035], [0.581, 7.895, 12.036], [3.308, 7.468, 12.085], [0.212, 5.114, 12.118], [-3.602, 9.93, 12.299], [-0.972, 6.662, 12.267], [-0.598, 9.529, 12.285], [-3.938, 6.963, 12.298], [1.365, 3.198, 12.358], [-6.694, 4.546, 12.448], [-3.558, 4.195, 12.718], [-3.413, 9.891, 14.128], [-0.67, 9.516, 14.099], [-7.13, 4.682, 14.182], [-3.8, 7.052, 14.147], [-1.029, 6.682, 14.143], [1.419, 3.423, 14.178], [-1.868, 1.072, 14.241], [-1.396, 3.851, 14.253], [-4.327, 4.269, 14.293], [1.779, 6.264, 14.292], [3.312, 7.568, 14.116], [0.107, 5.106, 14.39], [-2.32, 8.364, 14.364], [0.715, 7.889, 14.418], [-5.17, 8.653, 14.389], [-5.879, 2.929, 14.468], [-0.334, 2.212, 14.468], [-3.035, 2.459, 14.511], [-2.565, 5.751, 14.579], [-5.588, 5.813, 14.544], [-5.876, 3.041, 16.406], [-1.528, 3.892, 16.044], [-2.245, 8.281, 16.318], [-1.925, 0.862, 16.731], [-2.637, 5.489, 16.367], [1.807, 6.199, 16.195], [-3.046, 2.674, 16.398], [1.429, 3.422, 16.684], [3.368, 7.473, 16.435], [-4.323, 4.28, 16.218], [-5.041, 8.656, 16.347], [-0.668, 9.325, 16.707], [-5.46, 5.852, 16.386], [-1.111, 6.705, 16.704], [0.535, 7.898, 16.361], [-7.121, 4.717, 16.632], [0.17, 5.073, 16.394], [-3.439, 9.799, 16.609], [-0.221, 2.256, 16.427], [-3.882, 7.062, 16.673], [-3.474, 9.865, 18.557], [-3.016, 2.822, 18.225], [-3.852, 7.055, 18.532], [0.67, 7.766, 18.902], [-4.255, 4.258, 18.613], [0.152, 5.167, 18.278], [-0.657, 9.488, 18.572], [-0.34, 2.351, 18.272], [1.751, 6.262, 18.554], [-5.75, 3.092, 18.293], [1.364, 3.459, 18.561], [-2.259, 8.191, 18.888], [-7.056, 4.656, 18.577], [-2.704, 5.505, 18.836], [-1.036, 6.667, 18.565], [3.32, 7.301, 18.283], [-1.452, 3.851, 18.613], [-5.099, 8.72, 18.832], [-1.86, 1.046, 18.576], [-5.456, 5.822, 18.838], [-5.065, 8.666, 20.694], [-0.572, 9.559, 20.505], [-5.517, 5.871, 20.752], [-1.034, 6.68, 20.835], [-5.867, 3.064, 20.785], [-1.307, 3.823, 20.458], [-2.262, 8.302, 20.714], [-1.805, 1.136, 20.522], [0.164, 4.996, 20.788], [-3.466, 9.84, 20.474], [-0.295, 2.201, 20.81], [-4.034, 7.01, 21.099], [3.393, 7.442, 20.786], [-4.262, 4.055, 20.474], [-2.662, 5.462, 20.733], [1.927, 6.233, 21.081], [-3.079, 2.634, 20.824], [1.38, 3.582, 20.512], [0.57, 7.865, 20.745], [-7.13, 4.594, 20.408]]}}, {"contact_face": "(100)", "contact_strains_percent": [3.2, 3.2], "area_angstrom2": 80.6, "formula": "H57Al25As40Ga20Pd64", "electron_barrier_eV": 1.04, "hole_barrier_eV": 0.7, "interface_energy_J_per_m2": 0.42, "depth_of_the_deepest_atom_whose_bonding_differs_from_the_bulks_angstrom": 4.2, "k_mesh": [4, 4, 1], "largest_force_eV_per_angstrom": 0.047, "relaxation_settled": true, "thickest_mixed_layer_angstrom": 2.6, "contact_atoms": 121, "contact_atoms_over_3.6_angstrom_from_the_semiconductors": 72, "structure_from_the_learned_potential": {"lattice_angstrom": [[4.015, 8.029, 0.0], [-8.029, 4.015, 0.0], [1.857, -0.423, 37.93]], "species": ["H", "H", "H", "H", "H", "H", "Pd", "Pd", "Pd", "Pd", "H", "Pd", "Pd", "Pd", "Pd", "Pd", "H", "H", "H", "Al", "H", "Al", "Pd", "Pd", "H", "Pd", "Pd", "Pd", "Al", "Pd", "H", "Pd", "Pd", "Pd", "Al", "Al", "H", "Pd", "As", "As", "As", "As", "As", "Ga", "Ga", "Ga", "Ga", "Ga", "As", "As", "As", "As", "As", "Al", "Al", "Al", "Al", "Al", "As", "As", "As", "As", "As", "Ga", "Ga", "Ga", "Ga", "Ga", "As", "As", "As", "As", "As", "Al", "Al", "Al", "Al", "Al", "As", "As", "As", "As", "As", "Ga", "Ga", "Ga", "Ga", "Ga", "As", "As", "As", "As", "As", "Al", "Al", "Al", "Al", "Al", "As", "As", "As", "As", "As", "Ga", "Ga", "Ga", "Ga", "Ga", "As", "As", "As", "As", "As", "Al", "Al", "Al", "Al", "Al", "H", "H", "H", "Pd", "Pd", "Pd", "Pd", "Pd", "Pd", "Pd", "Pd", "H", "H", "Pd", "H", "H", "Pd", "Pd", "Pd", "Pd", "Pd", "Pd", "Pd", "Pd", "H", "H", "Pd", "H", "H", "H", "H", "H", "H", "H", "Pd", "Pd", "Pd", "Pd", "Pd", "Pd", "Pd", "Pd", "Pd", "H", "H", "H", "H", "H", "H", "H", "H", "H", "Pd", "Pd", "Pd", "Pd", "Pd", "Pd", "Pd", "Pd", "Pd", "H", "H", "H", "H", "H", "H", "H", "H", "H", "Pd", "Pd", "Pd", "Pd", "Pd", "Pd", "Pd", "Pd", "Pd", "H", "H", "H", "H", "H", "H", "H", "H", "H"], "cartesian_positions_angstrom": [[0.079, 7.441, -13.795], [-1.589, 5.63, -13.806], [1.015, 3.7, -13.639], [2.224, 6.812, -13.628], [-3.225, 9.482, -13.626], [-3.769, 2.672, -13.063], [-4.049, 11.188, -13.56], [-6.745, 5.793, -13.514], [-5.443, 8.589, -13.489], [-1.43, 9.96, -13.468], [-6.407, 3.901, -13.382], [-4.033, 4.475, -13.367], [-2.682, 7.054, -13.405], [-1.407, 3.168, -13.334], [-0.172, 5.949, -12.734], [1.408, 8.434, -13.088], [-5.268, 5.463, -12.451], [-0.232, 2.159, -12.448], [-4.241, 7.552, -12.65], [-0.992, 8.177, -11.861], [1.115, 5.383, -11.469], [-2.236, 4.767, -11.601], [-3.396, 9.107, -11.535], [0.74, 3.643, -11.477], [1.42, 9.145, -11.352], [-6.357, 3.94, -11.415], [-4.382, 6.419, -11.226], [-3.748, 2.508, -11.237], [3.189, 7.252, -11.253], [-0.924, 1.611, -10.837], [-5.743, 7.7, -10.583], [0.832, 7.866, -10.212], [2.183, 5.447, -10.007], [-1.855, 6.644, -10.022], [-6.293, 5.885, -9.804], [-1.978, 10.091, -9.792], [-6.174, 3.997, -9.763], [-2.001, 3.883, -9.294], [0.062, 5.959, -8.649], [-3.938, 6.033, -8.644], [-3.873, 2.052, -8.599], [-4.041, 9.976, -8.449], [-0.208, 1.988, -8.426], [0.043, 7.993, -7.175], [-4.004, 4.053, -7.138], [-3.977, 7.977, -7.09], [-0.006, 4.008, -7.049], [-4.073, 11.998, -7.043], [-6.02, 4.018, -5.695], [2.031, 4.006, -5.676], [1.971, 8.019, -5.644], [-2.028, 4.037, -5.652], [-1.966, 8.024, -5.694], [-2.007, 10.037, -4.256], [-6.022, 6.022, -4.256], [2.007, 6.022, -4.256], [-2.007, 2.007, -4.256], [-2.007, 6.022, -4.256], [0.0, 10.037, -2.844], [-4.015, 6.022, -2.844], [-4.015, 10.037, -2.844], [0.0, 2.007, -2.844], [0.0, 6.022, -2.844], [-4.015, 4.015, -1.422], [-4.015, 8.029, -1.422], [0.0, 0.0, -1.422], [0.0, 4.015, -1.422], [0.0, 8.029, -1.422], [-6.022, 4.015, 0.0], [2.007, 4.015, 0.0], [2.007, 8.029, 0.0], [-2.007, 4.015, 0.0], [-2.007, 8.029, 0.0], [-2.007, 10.037, 1.411], [-6.022, 6.022, 1.411], [2.007, 6.022, 1.411], [-2.007, 2.007, 1.411], [-2.007, 6.022, 1.411], [0.0, 10.037, 2.822], [-4.015, 6.022, 2.822], [-4.015, 10.037, 2.822], [0.0, 2.007, 2.822], [0.0, 6.022, 2.822], [-4.015, 4.015, 4.245], [-4.015, 8.029, 4.245], [0.0, 0.0, 4.245], [0.0, 4.015, 4.245], [0.0, 8.029, 4.245], [-6.016, 4.007, 5.674], [2.003, 4.016, 5.676], [2.011, 8.012, 5.666], [-2.008, 4.018, 5.674], [-2.009, 8.028, 5.675], [-2.013, 1.996, 7.056], [-6.01, 6.018, 7.076], [-2.029, 10.03, 7.091], [-1.998, 6.024, 7.092], [2.004, 6.019, 7.098], [0.0, 9.977, 8.464], [-0.006, 1.97, 8.469], [-4.009, 6.072, 8.501], [0.006, 6.02, 8.526], [-4.032, 10.049, 8.537], [-4.005, 3.995, 9.795], [0.048, 3.957, 9.878], [-0.014, 8.021, 9.978], [3.951, 8.054, 9.966], [-3.983, 8.067, 9.992], [-1.988, 3.98, 11.194], [-6.015, 3.991, 11.254], [-6.002, 7.948, 11.411], [-1.983, 8.169, 11.454], [1.94, 7.944, 11.471], [-1.966, 5.987, 12.607], [-2.376, 2.071, 12.691], [-5.487, 5.861, 12.714], [1.918, 5.8, 13.027], [-2.131, 10.406, 13.101], [-3.86, 4.445, 13.474], [-0.179, 6.973, 13.841], [0.658, 2.322, 14.081], [-1.674, 8.181, 14.142], [1.382, 7.904, 14.227], [-3.616, 5.859, 14.326], [-0.287, 5.328, 14.315], [-4.063, 2.906, 14.356], [-6.0, 7.589, 14.387], [-6.816, 4.612, 14.491], [-4.165, 10.079, 14.544], [3.407, 7.846, 14.577], [-3.522, 8.342, 14.554], [-1.093, 2.311, 14.682], [-0.042, 9.201, 14.734], [-1.582, 4.007, 14.691], [-3.643, 7.942, 16.327], [-2.194, 4.261, 16.396], [-2.097, 10.669, 16.454], [1.762, 5.564, 16.457], [3.227, 8.128, 16.497], [0.546, 9.385, 16.552], [-4.997, 5.347, 16.633], [-0.886, 6.866, 16.565], [-5.604, 7.016, 16.213], [-6.591, 4.369, 16.475], [0.609, 2.876, 16.702], [-3.151, 5.856, 16.634], [-4.332, 3.026, 16.687], [-1.874, 8.369, 16.709], [-1.631, 1.689, 16.681], [-4.448, 9.672, 16.673], [-0.368, 4.408, 16.717], [0.935, 7.199, 16.684], [-5.486, 7.536, 18.561], [-2.889, 6.131, 18.5], [-0.173, 4.872, 18.516], [-6.914, 4.706, 18.571], [-4.156, 3.39, 18.503], [-1.496, 2.148, 18.461], [-4.174, 10.096, 18.437], [-1.537, 8.783, 18.539], [1.222, 7.488, 18.533], [3.136, 7.797, 18.364], [-2.374, 10.396, 18.38], [0.337, 9.124, 18.483], [1.66, 5.119, 18.311], [-3.705, 7.769, 18.748], [-1.072, 6.486, 18.403], [0.356, 2.403, 18.55], [-5.083, 5.033, 18.628], [-2.373, 3.756, 18.669], [-4.874, 5.447, 20.463], [-2.162, 4.121, 20.473], [0.494, 2.808, 20.464], [-2.193, 10.77, 20.525], [0.523, 9.446, 20.53], [3.152, 8.147, 20.513], [-3.526, 8.137, 20.56], [-0.813, 6.793, 20.527], [1.846, 5.496, 20.523], [-4.38, 9.763, 20.629], [-1.688, 8.411, 20.494], [0.983, 7.15, 20.394], [-5.724, 7.083, 20.359], [-3.061, 5.731, 20.65], [-0.345, 4.433, 20.405], [-7.031, 4.42, 20.521], [-4.372, 3.036, 20.571], [-1.696, 1.75, 20.699], [-4.165, 3.468, 22.419], [-1.489, 2.107, 22.536], [-6.918, 4.798, 22.458], [-1.495, 8.728, 22.502], [1.217, 7.471, 22.617], [-4.26, 10.176, 22.524], [-2.846, 6.081, 22.48], [-0.156, 4.742, 22.506], [-5.578, 7.45, 22.534], [-3.708, 7.714, 22.587], [-1.062, 6.407, 22.407], [1.654, 5.038, 22.254], [-5.116, 5.068, 22.528], [-2.348, 3.742, 22.609], [0.334, 2.416, 22.629], [-2.433, 10.355, 22.303], [0.307, 9.148, 22.48], [2.98, 7.991, 22.304]]}, "structure_relaxed_in_r2scan": {"lattice_angstrom": [[4.015, 8.029, 0.0], [-8.029, 4.015, 0.0], [1.833, -0.386, 37.927]], "species": ["H", "H", "H", "H", "H", "H", "Pd", "Pd", "Pd", "Pd", "H", "Pd", "Pd", "Pd", "Pd", "Pd", "H", "H", "H", "Al", "H", "Al", "Pd", "Pd", "H", "Pd", "Pd", "Pd", "Al", "Pd", "H", "Pd", "Pd", "Pd", "Al", "Al", "H", "Pd", "As", "As", "As", "As", "As", "Ga", "Ga", "Ga", "Ga", "Ga", "As", "As", "As", "As", "As", "Al", "Al", "Al", "Al", "Al", "As", "As", "As", "As", "As", "Ga", "Ga", "Ga", "Ga", "Ga", "As", "As", "As", "As", "As", "Al", "Al", "Al", "Al", "Al", "As", "As", "As", "As", "As", "Ga", "Ga", "Ga", "Ga", "Ga", "As", "As", "As", "As", "As", "Al", "Al", "Al", "Al", "Al", "As", "As", "As", "As", "As", "Ga", "Ga", "Ga", "Ga", "Ga", "As", "As", "As", "As", "As", "Al", "Al", "Al", "Al", "Al", "H", "H", "H", "Pd", "Pd", "Pd", "Pd", "Pd", "Pd", "Pd", "Pd", "H", "H", "Pd", "H", "H", "Pd", "Pd", "Pd", "Pd", "Pd", "Pd", "Pd", "Pd", "H", "H", "Pd", "H", "H", "H", "H", "H", "H", "H", "Pd", "Pd", "Pd", "Pd", "Pd", "Pd", "Pd", "Pd", "Pd", "H", "H", "H", "H", "H", "H", "H", "H", "H", "Pd", "Pd", "Pd", "Pd", "Pd", "Pd", "Pd", "Pd", "Pd", "H", "H", "H", "H", "H", "H", "H", "H", "H", "Pd", "Pd", "Pd", "Pd", "Pd", "Pd", "Pd", "Pd", "Pd", "H", "H", "H", "H", "H", "H", "H", "H", "H"], "cartesian_positions_angstrom": [[0.131, 7.372, -13.813], [-1.576, 5.611, -13.844], [1.02, 3.749, -13.698], [2.21, 6.853, -13.71], [-3.194, 9.503, -13.717], [-3.854, 2.723, -13.004], [-4.063, 11.132, -13.588], [-6.678, 5.785, -13.541], [-5.427, 8.505, -13.529], [-1.409, 9.93, -13.503], [-6.576, 3.999, -13.265], [-3.977, 4.472, -13.387], [-2.687, 7.011, -13.431], [-1.381, 3.122, -13.354], [-0.16, 5.879, -12.78], [1.394, 8.441, -13.161], [-5.211, 5.422, -12.49], [-0.179, 2.221, -12.407], [-4.161, 7.605, -12.592], [-1.011, 8.133, -11.894], [1.038, 5.304, -11.397], [-2.221, 4.734, -11.622], [-3.378, 9.131, -11.576], [0.784, 3.577, -11.481], [1.425, 9.129, -11.449], [-6.38, 3.955, -11.424], [-4.412, 6.452, -11.224], [-3.814, 2.462, -11.233], [3.18, 7.278, -11.272], [-1.001, 1.648, -10.829], [-5.749, 7.69, -10.544], [0.833, 7.857, -10.282], [2.191, 5.45, -10.025], [-1.869, 6.621, -10.05], [-6.294, 5.86, -9.769], [-2.009, 10.101, -9.79], [-6.198, 3.984, -9.758], [-2.091, 3.891, -9.295], [0.053, 5.988, -8.649], [-3.927, 6.011, -8.641], [-3.899, 2.038, -8.592], [-4.037, 9.963, -8.422], [-0.21, 2.004, -8.423], [0.037, 7.977, -7.16], [-4.008, 4.041, -7.133], [-3.979, 7.953, -7.08], [-0.006, 4.034, -7.077], [-4.069, 12.005, -7.062], [-6.027, 4.018, -5.69], [2.018, 4.003, -5.673], [1.979, 8.022, -5.645], [-2.022, 4.038, -5.655], [-1.969, 8.026, -5.681], [-2.007, 10.037, -4.256], [-6.022, 6.022, -4.256], [2.007, 6.022, -4.256], [-2.007, 2.007, -4.256], [-2.007, 6.022, -4.256], [0.0, 10.037, -2.844], [-4.015, 6.022, -2.844], [-4.015, 10.037, -2.844], [0.0, 2.007, -2.844], [0.0, 6.022, -2.844], [-4.015, 4.015, -1.422], [-4.015, 8.029, -1.422], [0.0, 0.0, -1.422], [0.0, 4.015, -1.422], [0.0, 8.029, -1.422], [-6.022, 4.015, 0.0], [2.007, 4.015, 0.0], [2.007, 8.029, 0.0], [-2.007, 4.015, 0.0], [-2.007, 8.029, 0.0], [-2.007, 10.037, 1.411], [-6.022, 6.022, 1.411], [2.007, 6.022, 1.411], [-2.007, 2.007, 1.411], [-2.007, 6.022, 1.411], [0.0, 10.037, 2.822], [-4.015, 6.022, 2.822], [-4.015, 10.037, 2.822], [0.0, 2.007, 2.822], [0.0, 6.022, 2.822], [-4.015, 4.015, 4.245], [-4.015, 8.029, 4.245], [0.0, 0.0, 4.245], [0.0, 4.015, 4.245], [0.0, 8.029, 4.245], [-6.016, 4.006, 5.67], [2.003, 4.016, 5.671], [2.012, 8.016, 5.66], [-2.008, 4.022, 5.671], [-2.009, 8.024, 5.672], [-2.003, 1.998, 7.058], [-6.007, 6.016, 7.076], [-2.024, 10.028, 7.092], [-1.998, 6.023, 7.102], [2.005, 6.021, 7.096], [0.008, 9.977, 8.465], [0.004, 1.974, 8.472], [-4.012, 6.073, 8.513], [0.012, 6.016, 8.531], [-4.032, 10.043, 8.53], [-3.993, 3.989, 9.797], [0.062, 3.956, 9.888], [-0.006, 8.02, 9.981], [3.964, 8.043, 9.956], [-3.983, 8.07, 10.006], [-1.975, 3.982, 11.195], [-6.004, 3.973, 11.239], [-5.994, 7.947, 11.43], [-1.984, 8.167, 11.44], [1.957, 7.936, 11.453], [-1.982, 5.99, 12.611], [-2.321, 2.063, 12.689], [-5.545, 5.833, 12.734], [1.916, 5.824, 13.03], [-2.132, 10.408, 13.099], [-3.816, 4.488, 13.407], [-0.188, 7.004, 13.936], [0.671, 2.271, 14.088], [-1.693, 8.187, 14.138], [1.378, 7.931, 14.232], [-3.648, 5.863, 14.318], [-0.292, 5.34, 14.315], [-4.04, 2.93, 14.338], [-6.031, 7.594, 14.389], [-6.819, 4.602, 14.516], [-4.159, 10.056, 14.556], [3.425, 7.814, 14.628], [-3.527, 8.276, 14.602], [-1.077, 2.326, 14.693], [-0.068, 9.235, 14.652], [-1.578, 3.993, 14.706], [-3.679, 7.928, 16.355], [-2.197, 4.26, 16.414], [-2.092, 10.669, 16.455], [1.742, 5.591, 16.45], [3.221, 8.116, 16.515], [0.534, 9.402, 16.544], [-5.02, 5.334, 16.626], [-0.913, 6.862, 16.554], [-5.557, 6.993, 16.195], [-6.692, 4.343, 16.651], [0.618, 2.885, 16.7], [-3.225, 5.863, 16.648], [-4.294, 3.07, 16.667], [-1.869, 8.401, 16.757], [-1.678, 1.651, 16.664], [-4.485, 9.632, 16.7], [-0.404, 4.386, 16.787], [0.87, 7.196, 16.73], [-5.485, 7.527, 18.568], [-2.908, 6.107, 18.532], [-0.168, 4.871, 18.536], [-6.938, 4.686, 18.563], [-4.164, 3.38, 18.521], [-1.503, 2.147, 18.479], [-4.188, 10.087, 18.448], [-1.55, 8.773, 18.539], [1.194, 7.501, 18.531], [3.151, 7.826, 18.376], [-2.389, 10.374, 18.265], [0.306, 9.148, 18.352], [1.651, 5.113, 18.297], [-3.702, 7.782, 18.733], [-1.103, 6.444, 18.311], [0.36, 2.423, 18.428], [-5.127, 4.994, 18.644], [-2.36, 3.778, 18.656], [-4.897, 5.43, 20.462], [-2.153, 4.105, 20.478], [0.496, 2.791, 20.467], [-2.217, 10.776, 20.524], [0.529, 9.443, 20.536], [3.131, 8.146, 20.52], [-3.522, 8.119, 20.544], [-0.81, 6.782, 20.515], [1.858, 5.507, 20.479], [-4.349, 9.774, 20.585], [-1.633, 8.43, 20.5], [0.962, 7.142, 20.449], [-5.732, 7.076, 20.34], [-3.035, 5.766, 20.472], [-0.316, 4.442, 20.449], [-7.046, 4.442, 20.484], [-4.395, 3.024, 20.478], [-1.703, 1.817, 20.382], [-4.168, 3.472, 22.381], [-1.492, 2.114, 22.524], [-6.918, 4.789, 22.456], [-1.482, 8.72, 22.461], [1.209, 7.434, 22.61], [-4.27, 10.121, 22.495], [-2.832, 6.06, 22.442], [-0.125, 4.761, 22.468], [-5.58, 7.444, 22.504], [-3.719, 7.7, 22.595], [-1.114, 6.552, 22.43], [1.706, 5.064, 22.202], [-5.116, 5.054, 22.518], [-2.37, 3.791, 22.532], [0.328, 2.379, 22.676], [-2.475, 10.35, 22.286], [0.347, 9.112, 22.55], [2.82, 8.291, 22.312]]}}], "notes_on_the_results": {"notes": ["in 2 of its 4 cells the two crystals have mixed, so the interface isn't abrupt: the barrier there is that of the mixed layer found, and not of the contact's own crystal and face, and the interface energy includes the heat of that reaction, as far as this thin cell and short search let it go", "the search could add or remove atoms at the chemical potentials given, as if from a reservoir, and the interface energy includes what that gained; had the two crystals been their only source, with pure elements left over or the alloy's proportions shifted, the same cells would give 0.48 J/m², or less if those elements reacted in turn", "along (001) this ordered alloy is a stack of pure planes, and the search tried only three of each face's four endings, so which parent compound's layer meets the contact, and a surplus of up to a plane, may come from that limit or from only a slight preference"]}, "run_times": ["structure search with the learned potential PET-MAD, 4 runs (114 to 217 atoms): 794 to 1,345 s each on 16 vCPUs (AMD EPYC).", "r²SCAN relaxation in our DFT code, 4 runs (114 to 217 atoms): 188 to 494 s each on 16 vCPUs (AMD EPYC, Intel Xeon).", "r²SCAN single point in our DFT code (168 atoms): 1,434 s on 16 vCPUs (Intel Xeon).", "r²SCAN single point in our DFT code (114 atoms): 639 s on 16 vCPUs (Intel Xeon).", "r²SCAN single point in our DFT code, 2 runs (206 to 217 atoms): 234 to 293 s each on 60 vCPUs (AMD EPYC)."]}